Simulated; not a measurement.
{"formula": "YCo2GeB", "space_group": "I4mm", "property": "Bader charges", "method": {"name": "r²SCAN, with Bader's analysis of the density", "program": "our DFT code", "known_error": "In our tests on over 100 crystals, our DFT code's and VASP's mean charges of an element differed by 0.01 e in the median, and by about 0.3 e at most, in perchlorates, where our DFT code's match a calculation with all the electrons."}, "notes": ["A Bader charge is not an oxidation state: in a salt it's usually smaller, and in an alloy it also counts how the atoms share the space.", "Our own script averages the atoms' charges, and gives any maximum of the density on a bond between two like atoms of a non-metal or metalloid to those atoms.", "Electrons between the atoms, as in an electride, count as an atom's unless the density has a maximum there.", "The remaining notes are on the crystal's structure and ground state.", "r²SCAN puts the magnetic metals Cr, Fe and Co too low in energy beside many of their compounds, so one that has been made can seem unstable, most of all where that element is among its competing phases."], "values": {"mean_charges_e": {"Y": 1.72, "Co": -0.26, "Ge": -0.59, "B": -0.61}, "mean_basin_volumes_Å3": {"Y": 14.0, "Co": 12.4, "Ge": 17.8, "B": 10.8}}, "structure": {"cell": {"a": 3.716, "c": 9.754}, "sites": [["Y", "2a", 0, 0, 0], ["Co", "4b", 0, 0.5, 0.2235], ["Ge", "2a", 0, 0, 0.3631], ["B", "2a", 0, 0, 0.6366]], "relaxed_in": "r²SCAN", "starting_structure": "a calculated one from the Open Quantum Materials Database"}, "ground_state": {"method": "r²SCAN", "program": "our DFT code", "energy_above_hull_meV_per_atom": 68, "magnetic_order": "none"}, "run_times": {"this_property": ["Our DFT code, r²SCAN single point with Bader charges (5 atoms, 1,600 k-points): 15 s on 4 vCPUs (AMD EPYC)."]}}